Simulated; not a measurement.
{"formula": "CdCO3", "space_group": "R-3c", "property": "relaxed structure and ground state", "method": {"name": "RPBE", "program": "dft", "in_general": "The crystal is relaxed with density functional theory in a plane-wave PAW code, using RPBE, a GGA functional, with spin. DFT starts from a learned potential's guess (PET-MAD or PET-OMat) where that lies near the starting structure, and from the starting structure too where the guess goes far. A few collinear magnetic orders are tried wherever a moment survives, and the relaxation keeps the starting symmetry unless such an order lowers it. All this is at 0 K, for perfectly ordered crystals, without zero-point energy, spin–orbit coupling, a Hubbard U or long-range dispersion forces."}, "structure": {"cell": {"a": 5.048, "c": 17.098}, "sites": [["Cd", "6b", 0, 0, 0], ["C", "6a", 0, 0, 0.25], ["O", "18e", 0.2579, 0, 0.25]], "relaxed_in": "RPBE", "starting_structure": "a measured one from the Crystallography Open Database", "before_relaxation": {"space_group": "R-3c", "cell": {"a": 4.92, "c": 16.298}, "sites": [["Cd", "6b", 0, 0, 0], ["C", "6a", 0, 0, 0.25], ["O", "18e", 0.2614, 0, 0.25]]}}, "values": {"volume_Å3_per_atom": 12.58, "density_g_per_cm3": 4.55, "formation_energy_eV_per_atom": -1.238, "band_gap_eV": 2.53, "least_direct_gap_eV": 3.47, "magnetic_order": "none"}, "measured": ["Measured at an unlisted temperature: a = 4.920 Å and c = 16.298 Å (American Mineralogist 46, 1283, 1961; COD 9000100). The relaxed volume is 10.4% larger. In the measured cell, the relaxed fractional coordinates put every atom within 0.02 Å of its measured place."], "notes_on_the_results": {"notes": ["Relaxed CdCO₃: space group R-3c, 10 atoms in the primitive cell, 12.58 Å³ per atom, 4.55 g/cm³", "Neighbours: Cd has 6 O at 2.38 Å [CdO₆ octahedron]. C has 3 O at 1.30 Å. O has 1 C at 1.30 Å and 2 Cd at 2.38 Å.", "Formation energy: −1.238 eV per atom, from hcp Cd (space group P6_3/mmc), graphite (space group P6_3/mmc) and O₂ molecules.", "Magnetism: no moments survive from a start with parallel spins.", "Band gap (RPBE): 2.53 eV, indirect, from the zone-boundary point k = (0, 0.5, 1) to Γ. The least direct gap is 3.47 eV, at a point near k = (0.07, 0, 0.02). Here k is in the reciprocal axes of the conventional cell."]}, "run_times": {"this_calculation": ["RPBE single point, 2 runs (10 atoms): 4 s (320 k-points) and 6 s (108 k-points, spin-polarised) on 4 vCPUs (AMD EPYC).", "RPBE relaxation (10 atoms, 108 k-points, 7 steps): 10 s on 4 vCPUs (AMD EPYC).", "RPBE single point with band energies, 4 runs (10 atoms, 108 k-points): from 2 s (bands at 19 k-points) to 4 s (bands at 65 k-points) on 4 vCPUs (AMD EPYC), summing to 11 s.", "Together these used 2.1 vCPU-minutes."]}}